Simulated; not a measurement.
{"formula": "Hf3Pd2Ga4", "space_group": "C2/m", "property": "Bader charges", "method": {"name": "r²SCAN, with Bader's analysis of the density", "program": "our DFT code", "known_error": "In our tests on over 100 crystals, our DFT code's and VASP's mean charges of an element differed by 0.01 e in the median, and by about 0.3 e at most, in perchlorates, where our DFT code's match a calculation with all the electrons."}, "notes": ["Sites are numbered by element in the order of the structure's list, and are given only where an element's atoms differ by 0.05 e or more.", "A Bader charge is not an oxidation state: in a salt it's usually smaller, and in an alloy it also counts how the atoms share the space.", "Our own script averages the atoms' charges, and gives any maximum of the density on a bond between two like atoms of a non-metal or metalloid to those atoms.", "Electrons between the atoms, as in an electride, count as an atom's unless the density has a maximum there.", "The values leave out spin–orbit coupling."], "values": {"mean_charges_e": {"Hf": 1.39, "Pd": -1.25, "Ga": -0.42}, "charges_of_unlike_sites_e": {"Ga1": -0.34, "Ga2": -0.49}, "mean_basin_volumes_Å3": {"Hf": 14.9, "Pd": 20.1, "Ga": 17.0}}, "structure": {"cell": {"a": 9.691, "b": 4.388, "c": 8.251, "beta": 119.43}, "sites": [["Hf", "2a", 0, 0, 0], ["Hf", "4i", 0.3388, 0, 0.3257], ["Pd", "4i", 0.3885, 0, 0.7236], ["Ga", "4i", 0.0808, 0, 0.4121], ["Ga", "4i", 0.2969, 0, 0.9619]], "relaxed_in": "r²SCAN", "starting_structure": "a calculated one from the Alexandria database"}, "ground_state": {"method": "r²SCAN", "program": "our DFT code", "energy_above_hull_meV_per_atom": 44, "magnetic_order": "none"}, "run_times": {"this_property": ["Our DFT code, r²SCAN single point with Bader charges (9 atoms, 576 k-points): 19 s on 16 vCPUs (AMD EPYC)."]}}